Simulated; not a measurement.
{"formula": "La3Ga5SiO14", "space_group": "P3", "property": "Seebeck coefficient against doping and temperature", "of": {"carriers": "electrons"}, "method": {"name": "Boltzmann equation at a constant relaxation time, on r²SCAN's bands with spin–orbit coupling", "program": "The DFT code and BoltzTraP2 26.3.1", "known_error": "In our only tests with gaps over 1 eV in r²SCAN, on three oxides and TiCoSb, whose gaps reach 2.2 eV, it fell short of all 14 measured coefficients, typically by a third."}, "notes": ["BoltzTraP2 interpolated the bands from 96 k-points that symmetry leaves distinct, and misses further points near the edges by about 1 meV.", "Each mass is that of one parabolic band with as many electrons and the same conductivity or Seebeck coefficient.", "The values without an axis are for grains of all orientations side by side.", "While one sign of carrier conducts, the coefficient depends on how the relaxation time changes with energy, and not on its length. The second set of values has scattering in proportion to the density of states, which in doped crystals missed measurements by more, nearly always falling short, and sometimes had the wrong sign.", "The highest power factor is sought among the dopings of 10¹⁷ to 10²¹ per cm³ that give the coefficient the carriers' own sign, and leave the Fermi level within 0.5 eV of the gap.", "Doping only moves the Fermi level in the static crystal's bands, which is crude at 10²¹ per cm³. Phonon drag and polarons are left out, and whether the crystal can be so doped or so heated isn't calculated.", "The remaining notes are on the crystal's structure and ground state.", "The gap in r²SCAN is typically 20 to 30% too narrow, by our tests."], "caution": "Some of these results are doubtful; see the notes after them.", "values": {"net_doping_per_cm3": [1e+18, 1e+19, 1e+20, 1e+21], "seebeck_coefficient_microvolt_per_K": {"300 K": [-387, -198, -61, null], "600 K": [-478, -283, -114, null], "900 K": [-532, -335, -154, null]}, "seebeck_coefficient_with_scattering_by_density_of_states_microvolt_per_K": {"300 K": [-337, -155, -36, null], "600 K": [-426, -233, -73, null], "900 K": [-478, -282, -105, null]}, "seebeck_coefficient_by_axis_microvolt_per_K": {"a": {"300 K": [-387, -198, -61, null], "600 K": [-478, -283, -113, null], "900 K": [-531, -334, -152, null]}, "c": {"300 K": [-387, -198, -62, null], "600 K": [-479, -284, -115, null], "900 K": [-533, -336, -155, null]}}, "conductivity_over_relaxation_time_1e18_per_ohm_m_s": {"300 K": [0.062, 0.62, 5.7, null], "600 K": [0.06, 0.59, 5.6, null], "900 K": [0.056, 0.56, 5.2, null]}, "conductivity_over_relaxation_time_by_axis_1e18_per_ohm_m_s": {"a": {"300 K": [0.062, 0.61, 5.7, null], "600 K": [0.059, 0.58, 5.5, null], "900 K": [0.055, 0.55, 5.1, null]}, "c": {"300 K": [0.064, 0.63, 5.9, null], "600 K": [0.061, 0.61, 5.7, null], "900 K": [0.058, 0.57, 5.4, null]}}, "fermi_level_above_the_conduction_band_bottom_eV": {"300 K": [-0.05, 0.02, 0.17, null], "600 K": [-0.16, -0.03, 0.15, null], "900 K": [-0.29, -0.1, 0.13, null]}, "conductivity_mass_in_electron_masses": {"300 K": [0.45, 0.46, 0.49, null], "600 K": [0.47, 0.48, 0.51, null], "900 K": [0.5, 0.51, 0.54, null]}, "seebeck_mass_in_electron_masses": {"300 K": [0.44, 0.44, 0.45, null], "600 K": [0.44, 0.44, 0.45, null], "900 K": [0.45, 0.45, 0.45, null]}, "highest_power_factor_over_relaxation_time_1e10_W_per_m_K2_s": {"300 K": 2.7, "600 K": 7.3, "900 K": 12}, "doping_at_that_power_factor_per_cm3": {"300 K": 3e+19, "600 K": 7e+19, "900 K": 1e+20}, "seebeck_coefficient_at_that_power_factor_microvolt_per_K": {"300 K": -130, "600 K": -137, "900 K": -148}, "gap_of_these_bands_eV": 4.48}, "structure": {"cell": {"a": 8.182, "c": 5.086}, "sites": [["La", "3d", 0.329, 0.0819, 0], ["Ga", "1a", 0, 0, 0.4862], ["Ga", "1b", "1/3", "2/3", 1.0194], ["Ga", "3d", 0.098, 0.6648, 0.5038], ["Si", "1c", "2/3", "1/3", 0.5542], ["O", "1a", 0, 0, 0.8424], ["O", "1c", "2/3", "1/3", 0.2372], ["O", "3d", -0.0067, 0.7928, 0.3346], ["O", "3d", 0.121, 0.5078, 0.2707], ["O", "3d", 0.2122, 0.4378, 0.7992], ["O", "3d", 0.5137, 0.3811, 0.6917]], "relaxed_in": "r²SCAN", "starting_structure": "a calculated one from the Materials Project"}, "ground_state": {"method": "r²SCAN", "program": "dft", "energy_above_hull_meV_per_atom": 1, "magnetic_order": "none"}, "notes_on_the_results": {"notes": ["The bands have a gap of 4.48 eV, against a gap of 4.48 eV without spin–orbit coupling. r²SCAN puts empty f bands too low and filled ones too high, so these results would be unreliable if the narrow f bands of La lay near a band edge, which this calculation doesn't tell.", "Within 0.3 eV of their bottom, the conduction bands have minima at Γ (one valley).", "A null Seebeck coefficient at one doping is where the Fermi level would lie over 0.5 eV beyond the gap, which wasn't calculated."]}, "run_times": {"this_property": ["r²SCAN+SOC single point with band energies, 3 runs (23 atoms, 36 k-points): from 40 s (bands at 15 k-points) to 1.9 min (bands at 75 k-points) on 16 vCPUs (Intel Xeon), summing to 3.4 min.", "BoltzTraP2, band interpolation and Boltzmann transport (23 atoms, 52 bands, 96 irreducible k-points): 12 s on 4 vCPUs (Intel Xeon).", "BoltzTraP2, band interpolation and search for valleys (23 atoms, 52 bands, 96 irreducible k-points): 3 s on 4 vCPUs (Intel Xeon).", "Together these used 56 vCPU-minutes."]}}